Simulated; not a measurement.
{"material": "amorphous Sb₂₃As₁₉Se₅₈", "family": "selector and phase-change alloys", "design": {"base": "Se", "second": "As", "second_percent": 19, "third": "Sb", "third_percent": 23, "fourth": null, "fourth_percent": 0}, "nominal_atomic_percent": {"As": 19.0, "Sb": 23.0, "Se": 58.0}, "method": "One cell of this glass, which learned potentials quenched from the melt and DFT then relaxed. One cell's values scatter about the glass's. The melts were cooled under a load, which was chosen to bring six trial glasses near their measured densities. So fast a quench leaves more disorder than a real glass has, and the composition may really crystallise or unmix. VASP then calculated the cells in r²SCAN+rVV10 at one k-point, without spin. A cell counts as relaxed if no force is over 0.15 eV/Å. A learned potential proposes how the ions follow a strain or a field, and directions in which it slides are pinned. That can leave one cell's modulus a fifth too high. The moduli are Voigt's averages, an upper bound. Neighbours are counted within 0.4 Å of the sum of their covalent radii but not across four-membered rings, and their means are over the atoms. The mean bond length averages each kind of bond's median. The formation energy is from the elements' crystals and molecules, whose runs had their own cutoff and k-meshes, with no correction. The electrons' responses are plain r²SCAN's. The spectrum is of independent electrons on a finer mesh, with the empty bands raised by HSE06's shift. Tauc's line is fitted where α is 100,000 to 400,000 per cm. The index is at 1550 nm, from that spectrum alone. The index leaves out the defects' absorption, below the Tauc gap or under 0.25 eV in r²SCAN. A nearly gapless cell's index can be a fifth from the others'.", "check_against_measurements": {"summary": "Against measurements on chalcogenide films and glasses, this method's mean error, and its root-mean-square error in a change, were: density 3% low and 4% (32 cases, and 1 with no value); Young's modulus 14% low and 20% (32 cases); index 7% high and 11% (18 cases); dielectric constant κ 4% high and 24% (8 cases, and 2 with no value); Tauc gap 22% low and 29% (27 cases). Over amorphous materials of all sorts, they were 1% high and 2% for 50 bond lengths, and 1% high and 13% for 53 coordination numbers. Between like materials the Tauc gap did no better than predicting no change. There were too few cases to judge dielectric constant κ. No formation energy or thermal conductivity was compared.", "properties": {"density": {"bar": "met", "least_change_taken_as_resolved": "10%"}, "Young's modulus": {"bar": "missed, with an error in a change of 20%, against a bar of 13% and 44% for predicting no change", "least_change_taken_as_resolved": "22%"}, "refractive index": {"bar": "missed, with an error in a change of 11%, against a bar of 3.5% and 22% for predicting no change", "least_change_taken_as_resolved": "13%"}, "mean bond length": {"bar": "missed, with an error in a change of 2.7% among films, against a bar of 2% and 22% for predicting no change", "least_change_taken_as_resolved": "4%"}, "mean coordination number": {"bar": "missed, with an error in a change of 13% (15% among films), against a bar of 10% and 69% for predicting no change", "least_change_taken_as_resolved": "17%"}}, "failed": {"Tauc gap, between like materials": "an error in a change of 29%, against a bar of 9% and 24% for predicting no change"}}, "atoms_in_the_cell": {"As": 19, "Sb": 23, "Se": 58}, "density_g_per_cm3": 4.802, "youngs_modulus_gpa": 15.344, "mean_coordination": 2.46, "mean_bond_length_angstrom": 2.552, "formation_energy_ev_per_atom": -0.113, "static_dielectric_constant": 18.161, "refractive_index": 3.08, "tauc_gap_ev": 1.414, "bulk_modulus_gpa": 13.675, "shear_modulus_gpa": 5.843, "electronic_dielectric_constant": 8.939, "hse06_gap_between_levels_at_gamma_ev": 1.541, "failures": [], "structure_from_the_learned_potential": {"cubic_cell_side_angstrom": 14.369, "positions_angstrom": {"As": [[4.161, 11.134, 12.952], [4.355, 3.296, 13.594], [7.643, 11.112, 2.197], [5.43, 2.319, 8.639], [8.575, 5.965, 0.204], [8.783, 3.818, 7.391], [10.063, 9.446, 13.162], [7.913, 4.218, 1.883], [12.4, 3.047, 9.8], [7.419, 1.803, 7.254], [8.012, 6.954, 4.357], [13.4, 10.901, 0.006], [13.715, 12.469, 11.703], [4.58, 14.093, 0.247], [12.742, 8.499, 3.652], [10.561, 9.526, 4.586], [5.127, 5.571, 10.068], [8.444, 11.332, 10.864], [0.349, 12.758, 0.978]], "Sb": [[11.848, 4.822, 6.654], [3.944, 13.212, 10.018], [10.713, 14.028, 10.111], [9.938, 10.817, 7.605], [4.406, 8.105, 6.523], [0.612, 13.002, 8.051], [0.238, 3.388, 1.028], [8.705, 4.354, 10.036], [0.698, 4.984, 4.656], [13.092, 8.46, 8.773], [0.604, 0.89, 4.268], [1.526, 4.264, 10.931], [11.868, 13.164, 5.322], [1.736, 9.533, 2.594], [5.051, 4.659, 4.75], [8.044, 0.428, 2.892], [3.748, 0.595, 6.601], [6.448, 8.208, 12.228], [11.392, 13.928, 1.097], [5.162, 11.39, 4.989], [3.812, 3.049, 1.924], [11.666, 6.448, 12.522], [1.775, 8.376, 11.056]], "Se": [[5.288, 10.956, 10.83], [8.191, 13.717, 10.806], [13.316, 0.619, 6.497], [2.262, 2.492, 12.716], [3.546, 6.84, 4.41], [2.098, 5.09, 1.598], [9.88, 13.397, 7.0], [6.761, 5.922, 6.233], [4.287, 4.378, 8.038], [14.124, 10.48, 3.964], [11.071, 0.582, 3.591], [13.268, 3.619, 3.32], [6.584, 5.748, 13.195], [6.68, 2.765, 10.596], [9.775, 7.632, 5.884], [4.322, 7.782, 9.895], [11.283, 7.952, 0.258], [8.895, 14.054, 0.469], [6.047, 12.344, 13.954], [2.262, 13.369, 5.115], [13.781, 14.249, 10.076], [2.148, 0.853, 8.622], [10.754, 2.436, 7.122], [5.233, 13.074, 7.759], [11.495, 13.121, 12.503], [6.573, 1.979, 5.083], [13.5, 7.265, 5.526], [1.829, 6.218, 12.562], [2.298, 2.705, 4.971], [5.328, 0.273, 2.469], [4.389, 8.876, 13.739], [13.557, 3.546, 11.849], [0.245, 8.939, 0.513], [7.212, 6.47, 9.39], [2.968, 10.173, 5.733], [8.137, 12.461, 4.159], [10.558, 2.193, 11.06], [13.178, 10.825, 7.608], [0.819, 13.72, 13.19], [10.158, 4.49, 13.571], [5.741, 1.366, 13.301], [5.447, 10.215, 2.645], [7.869, 9.348, 14.154], [9.165, 9.129, 2.679], [1.169, 7.588, 8.652], [2.478, 11.811, 1.603], [9.386, 5.1, 3.576], [2.049, 11.496, 9.69], [7.588, 10.598, 8.751], [6.607, 9.455, 5.958], [5.922, 5.484, 2.363], [11.668, 5.361, 9.275], [9.704, 7.782, 11.4], [1.817, 1.33, 1.533], [13.417, 8.906, 11.303], [10.8, 11.11, 10.018], [14.276, 4.089, 6.996], [11.46, 11.31, 1.462]]}}, "structure_relaxed_by_dft": {"cubic_cell_side_angstrom": 14.494, "positions_angstrom": {"As": [[3.979, 11.373, 13.2], [4.557, 3.195, 13.828], [7.911, 11.214, 2.004], [5.501, 2.135, 9.206], [8.246, 6.072, 14.183], [8.509, 3.206, 7.344], [10.003, 9.487, 13.352], [7.789, 4.415, 1.601], [12.649, 3.018, 9.791], [7.428, 1.099, 7.967], [8.027, 7.229, 4.156], [13.57, 11.031, 0.161], [13.942, 12.468, 12.055], [4.735, 14.128, 0.382], [12.888, 8.636, 3.726], [10.683, 9.695, 4.49], [5.211, 5.426, 10.274], [8.59, 11.505, 11.079], [0.447, 12.797, 1.239]], "Sb": [[11.652, 4.833, 6.725], [3.671, 14.184, 9.98], [11.035, 14.078, 10.182], [9.628, 10.852, 7.678], [4.775, 8.418, 6.571], [0.472, 12.859, 7.959], [0.431, 3.579, 0.905], [8.861, 4.28, 10.355], [0.515, 5.199, 4.676], [13.171, 8.476, 8.861], [0.717, 1.224, 4.204], [1.745, 4.259, 11.016], [11.785, 13.052, 5.381], [1.811, 9.564, 2.72], [5.245, 4.853, 4.877], [8.274, 0.369, 2.977], [3.765, 0.662, 6.407], [6.177, 8.435, 12.219], [11.666, 14.158, 1.26], [5.483, 11.627, 4.812], [3.967, 3.098, 2.024], [11.925, 6.812, 12.306], [1.894, 8.302, 11.07]], "Se": [[4.508, 11.168, 10.81], [8.516, 13.919, 10.963], [13.409, 0.113, 6.739], [2.467, 2.481, 12.837], [3.699, 6.926, 4.69], [2.362, 5.152, 1.589], [9.771, 13.415, 7.031], [7.052, 6.157, 6.196], [4.668, 4.155, 8.173], [14.364, 10.505, 4.188], [11.319, 0.578, 3.76], [13.401, 3.95, 2.999], [6.001, 6.055, 13.297], [6.797, 2.823, 11.082], [9.88, 7.713, 5.629], [4.308, 7.636, 9.91], [11.291, 7.831, 0.114], [9.144, 14.327, 0.585], [6.07, 12.339, 13.951], [2.249, 13.688, 4.888], [14.241, 14.1, 10.246], [2.053, 1.051, 8.371], [10.728, 2.368, 7.063], [4.855, 13.215, 7.884], [11.669, 13.116, 12.593], [7.106, 1.984, 5.753], [13.379, 7.317, 5.667], [1.785, 6.24, 12.656], [2.329, 3.004, 5.089], [5.589, 0.096, 2.58], [4.188, 9.061, 13.803], [13.915, 3.376, 11.788], [0.215, 9.038, 0.662], [7.335, 6.412, 9.792], [3.281, 10.366, 5.573], [8.465, 12.439, 4.051], [10.903, 2.13, 11.177], [13.088, 10.924, 7.802], [0.683, 13.937, 13.604], [9.457, 4.353, 12.939], [5.884, 1.233, 13.539], [5.721, 10.339, 2.564], [7.776, 9.28, 14.243], [9.407, 9.246, 2.486], [1.111, 7.621, 8.672], [2.62, 11.789, 1.659], [9.325, 5.364, 3.211], [2.281, 11.911, 10.385], [7.442, 10.823, 9.055], [6.957, 9.763, 5.894], [5.816, 5.609, 2.351], [11.843, 5.332, 9.35], [9.789, 7.981, 11.423], [1.817, 1.41, 1.659], [13.478, 8.908, 11.451], [10.778, 11.167, 10.016], [14.043, 3.882, 6.708], [11.659, 11.562, 1.643]]}}, "run_times": ["melt and quench on a learned NEP in LAMMPS, and an anneal on PET-MAD-S 1.6, 6 runs (100 atoms): 884 to 912 s each on 4 vCPUs (AMD EPYC).", "r²SCAN+rVV10 relaxation in VASP, 6 runs (100 atoms): 1,022 to 2,267 s each on 16 vCPUs (AMD EPYC).", "r²SCAN response to a field in VASP, 4 runs (100 atoms): 1,176 to 3,680 s each on 16 vCPUs (AMD EPYC, Intel Xeon).", "r²SCAN+rVV10 force constants in VASP, 4 runs (100 atoms): 623 to 1,329 s each on 16 vCPUs (AMD EPYC).", "r²SCAN+rVV10 elastic constants in VASP, 6 runs (100 atoms): 694 to 1,442 s each on 16 vCPUs (AMD EPYC, Intel Xeon).", "HSE06 levels in VASP, 4 runs (100 atoms): 158 to 486 s each on 16 vCPUs (AMD EPYC, Intel Xeon).", "r²SCAN optical spectrum in VASP, 4 runs (100 atoms): 466 to 1,043 s each on 16 vCPUs (AMD EPYC, Intel Xeon)."]}